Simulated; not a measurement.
{"formula": "Nb5Ge3", "space_group": "I4/mcm", "property": "surface energy and work function", "of": {"face": "(1 1 2)", "terminations": ["Nb, with 4 Ge at 0.08 Å beneath it as cut", "Ge, with 2 Nb at 0.13 Å beneath it as cut"]}, "method": {"name": "r²SCAN on a slab", "program": "dft", "known_error": "In our r²SCAN tests, work functions were 0.2 eV too low on average and up to 0.7 (37 faces of 16 crystals), and five elements' mean surface energies within 21% of measurement; compounds' are untested."}, "notes": ["The surface stress is rough: in our test on one face of a metal, it went from 0.8 to 1.9 N/m with the mesh and the thickness.", "The cut breaks 26.3 Nb–Ge (2.60 to 3.01 Å), 24.9 Nb–Nb (2.87 to 3.54 Å) and 1.4 Ge–Ge (2.54 Å) bonds per nm², for the two new faces together.", "The slab's two sides differ, so its energy and stress are their means, and any pair of numbers is in the order of the terminations.", "The slab is bare and stoichiometric. A learned potential (PET-OMat) chose its cut and starting positions, from which r²SCAN relaxed it, with its middle held. A reconstruction may have been missed, and no other thickness was tried."], "values": {"mean_surface_energy_J_per_m2": 2.02, "work_function_eV": [4.53, 4.28], "mean_tensile_surface_stress_averaged_over_directions_N_per_m": 2.6, "outer_atoms_move_out_from_slab_middle_A": [{"Nb": -0.34}, {"Ge": 0.31}]}, "structure": {"cell": {"a": 6.685, "c": 12.029}, "sites": [["Nb", "4c", 0, 0, 0], ["Nb", "16l", 0.1633, 0.6633, 0.1521], ["Ge", "4a", 0, 0, 0.25], ["Ge", "8h", 0.3656, 0.8656, 0]], "relaxed_in": "r²SCAN", "starting_structure": "a calculated one from the Materials Project", "slab": {"atoms": 48, "thickness_A": 11.1, "surface_cell": {"a": 7.65, "b": 9.45, "gamma": 90.0}}}, "ground_state": {"method": "r²SCAN", "program": "dft", "energy_above_hull_meV_per_atom": 0, "magnetic_order": "none"}, "run_times": {"this_property": ["The learned potential PET-OMat, first guess at the structure, which DFT may not use (16 atoms): 17 s on 4 vCPUs (AMD EPYC).", "The learned potential PET-OMat, screening and relaxations of candidate slabs, 4 runs (at most 112 atoms): from 55 s (1 face) to 4.1 min (13 faces) on 16 vCPUs, summing to 7.6 min.", "r²SCAN relaxation in a fixed cell, 4 runs (cell with vacuum): from 34 s (32 atoms, 36 k-points, 5 steps) to 3.4 min (48 atoms, 20 k-points, 5 steps) on 16 vCPUs, summing to 8.3 min.", "r²SCAN single point, 8 runs: from 20 s (32 atoms, 81 k-points, cell with vacuum) to 3.5 min (64 atoms, 36 k-points, cell with vacuum) on 16 vCPUs (AMD EPYC), summing to 13 min.", "Together these used 7.8 vCPU-hours.", "These runs were for 4 cuts of its faces together."]}}